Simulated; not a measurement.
{"formula": "YbIrIn5", "space_group": "P4/mmm", "property": "orbital make-up of the electronic states", "method": {"name": "r²SCAN, with Löwdin's projections of the states", "program": "our DFT code", "known_error": "In our tests on 61 crystals, our DFT code and VASP agreed within 0.05 eV on a centre and 1 point on a share nine times in ten, but another choice of orbitals often changes a share by 10 to 60% of itself, and typically moves a centre by 0.1 eV, or by 0.3 for an early metal's d and 0.7 for a metal's p."}, "notes": ["Our DFT code projects the states on free atoms' orbitals, made orthogonal by Löwdin's method, and our own script averages over energy, so counts and shares are approximate.", "A shell's centre is the mean energy of the middle 80% of its filled states, over all its element's atoms, and its marks are the means around their 10% and 90% points. Its count includes its share of the bonds, so a formally empty shell has one too.", "Energies are from the Fermi level, and states are counted down to −12 eV, or −17 for Yb 5d, In 5s and In 5p. A shell may have gaps between its marks, so its centre is a mean and needn't be a level. Weight in a distant band can pull a mark far out, and the centre too.", "Densities of states are of both spins, and are converged to about 5%, except beside narrow peaks and in dips. Those at the Fermi level are averaged over about 0.1 eV, so beside a steep edge they take in its tail.", "The rest of the states lies in shells that aren't named, such as most elements' outer s, or in no orbital, as between the atoms. Most metals' empty p shells aren't projected on, so their neighbours' counts and shares take in part of that weight.", "The d shell of Yb is wide enough to take in part of the neighbours' states, so its weight in the filled states and at the Fermi level can be too high.", "The remaining notes are on the crystal's structure and ground state.", "r²SCAN binds trivalent Yb too weakly, by about 0.6 eV for each Yb atom beyond its usual error, and divalent YbCl₂ by 0.4, in our tests against measurement. It also puts Yb's filled 4f levels too high, which narrows the gap of a compound of divalent Yb or closes it."], "values": {"filled_shells": {"Yb 5d": {"electrons_per_atom": 2.3, "centre_eV": -3.15, "lower_mark_eV": -7.4, "upper_mark_eV": -0.5}, "Yb 4f": {"electrons_per_atom": 13.7, "centre_eV": -0.51, "lower_mark_eV": -0.6, "upper_mark_eV": -0.4}, "Ir 5d": {"electrons_per_atom": 8.2, "centre_eV": -2.61, "lower_mark_eV": -4.4, "upper_mark_eV": -1.1}, "In 5s": {"electrons_per_atom": 1.0, "centre_eV": -5.81, "lower_mark_eV": -8.7, "upper_mark_eV": -2.2}, "In 5p": {"electrons_per_atom": 1.9, "centre_eV": -3.35, "lower_mark_eV": -7.5, "upper_mark_eV": -0.7}}, "states_at_the_fermi_level_per_eV_per_atom": 0.37, "mean_states_per_eV_per_atom_in_ranges_from_the_fermi_level": {"−1.5 to 0 eV": 1.76, "−0.3 to 0 eV": 0.51, "0 to 0.3 eV": 0.32, "0 to 1.5 eV": 0.39}, "shares_at_the_fermi_level_percent": {"In 5p": 40, "Yb 4f": 21, "Ir 5d": 14, "Yb 5d": 13, "In 5s": 8, "the rest": 3}, "states_at_the_fermi_level_per_eV_per_atom_of_its_element": {"Yb 5d": 0.35, "Yb 4f": 0.55, "Ir 5d": 0.37, "In 5s": 0.043, "In 5p": 0.21}}, "structure": {"cell": {"a": 4.635, "c": 7.448}, "sites": [["Yb", "1a", 0, 0, 0], ["Ir", "1b", 0, 0, 0.5], ["In", "1c", 0.5, 0.5, 0], ["In", "4i", 0, 0.5, 0.2996]], "relaxed_in": "r²SCAN", "starting_structure": "a measured one from the Crystallography Open Database"}, "ground_state": {"method": "r²SCAN", "program": "our DFT code", "energy_above_hull_meV_per_atom": 0, "magnetic_order": "none"}, "notes_on_the_results": {"notes": ["Within 1.5 eV of the Fermi level the density of states, per eV and atom and averaged over about 0.1 eV, is highest (8.82) at −0.50 eV. It stays above half of that from −0.62 to −0.43 eV. Within 1.5 eV of the Fermi level it is lowest (0.30) at +0.60 eV.", "These states are calculated without spin–orbit coupling, which would split In 5p, Ir 5d and Yb 4f.", "The remaining notes are on the crystal's structure and ground state.", "Spin–orbit coupling takes the ground state's density of states at the Fermi level from 0.37 to 0.49 per eV per atom."]}, "run_times": {"this_property": ["Our DFT code, r²SCAN single point with density of states (7 atoms, 320 k-points, 1,764-point k-mesh for the density of states): 50 s on 4 vCPUs (AMD EPYC)."]}}